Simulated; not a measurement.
{"formula": "Hf3Ge1.5Si0.5", "space_group": "P4/mbm", "property": "random alloy", "of": {"alloy": "Hf3(Ge1-xSix)2", "x": 0.25}, "method": {"name": "r²SCAN on a special quasirandom cell of 60 atoms, at 0 K and without the entropy of mixing", "program": "The DFT code, and icet 4.0 for the arrangement", "known_error": "We have no test on such alloys, and in our tests on eight alloys of two metals, the mixing energy missed the measured or fitted one by 17 meV per atom on average, and by 48 in Cu–Au."}, "notes": ["Neither end member was found to have moments, and the cell was calculated without spin.", "The distances are means over each shared site's 9 nearest atoms.", "The formation energy is relative to hcp Hf, diamond Ge and diamond Si."], "structure": {"cell": {"a": 7.086, "c": 3.692}, "sites": [["Hf", "2a", 0, 0, 0], ["Hf", "4h", 0.1708, 0.6708, 0.5], [{"Ge": 0.75, "Si": 0.25}, "4g", 0.371, 0.871, 0]], "relaxed_in": "r²SCAN", "starting_structure": "one between the relaxed Hf3Ge2 and Hf3Si2, both begun in the structure of Hf3Ge2, which is a calculated one from the Materials Project"}, "values": {"mixing_energy_meV_per_atom": 1.2, "interaction_parameter_eV_per_shared_site": 0.016, "formation_energy_eV_per_atom": -0.779, "density_g_per_cm3": 11.79, "volume_Å3_per_atom": 18.54, "volume_above_vegards_law_percent": 0.0, "mean_nearest_neighbour_distances_Å": {"Hf–Ge": 2.8, "Hf–Si": 2.78, "Ge–Ge": 2.61, "Ge–Si": 2.55, "Si–Si": 2.5}}, "ground_state": {"method": "r²SCAN", "program": "dft", "energy_above_hull_meV_per_atom": 1}, "notes_on_the_results": {"notes": ["The mixing energy takes the end members on the cell's own k-points, and would be 1.8 meV per atom with them on their usual meshes. In our tests on small cells of metals, the k-points left errors of up to 4 meV per atom in the mixing energy.", "The structure is the supercell's average, in Hf3Ge2's symmetry, and the atoms lie up to 0.04 Å from its sites. A learned potential took the relaxation's first steps, and DFT finished it."]}, "run_times": {"this_property": ["r²SCAN single point, 8 runs (10 atoms): from 8 s (180 k-points, light settings) to 18 s (180 k-points, spin-polarised, light settings) on 4 vCPUs (AMD EPYC), summing to 1.8 min.", "r²SCAN single point, 4 runs (spin-polarised, light settings): from 10 s (10 atoms, 180 k-points) to 20 s (20 atoms, 96 k-points) on 16 vCPUs (AMD EPYC), summing to 67 s.", "r²SCAN relaxation, 2 runs (10 atoms, 192 k-points, spin-polarised, 5 steps): 16 s each on 16 vCPUs (AMD EPYC).", "r²SCAN single point with band energies (10 atoms, 224 k-points, bands at 138 k-points): 11 s on 16 vCPUs (AMD EPYC).", "r²SCAN single point with density of states (10 atoms, 108 k-points, 864-point k-mesh for the density of states): 15 s on 4 vCPUs (AMD EPYC).", "r²SCAN+SOC single point with density of states (10 atoms, 108 k-points, 864-point k-mesh for the density of states): 29 s on 16 vCPUs (AMD EPYC).", "The learned potential PET-MAD, first guess at the structure, which DFT may not use (10 atoms): 15 s on 4 vCPUs (Intel Xeon).", "r²SCAN single point, 10 runs: from 8 s (10 atoms, 180 k-points, light settings) to 49 s (20 atoms, 96 k-points, spin-polarised, light settings) on 4 vCPUs (AMD EPYC), summing to 3.4 min.", "r²SCAN single point, 6 runs: from 13 s (10 atoms, 180 k-points, spin-polarised, light settings) to 6.5 min (60 atoms, 96 k-points) on 16 vCPUs (AMD EPYC), summing to 8.5 min.", "r²SCAN relaxation, 3 runs: from 14 s (10 atoms, 216 k-points, spin-polarised, 5 steps) to 5.9 min (60 atoms, 48 k-points, 4 steps) on 16 vCPUs (AMD EPYC), summing to 6.5 min.", "r²SCAN single point with band energies (10 atoms, 252 k-points, bands at 138 k-points): 13 s on 16 vCPUs (Intel Xeon).", "The learned potential PET-MAD, relaxations of the shaken end members, with the choice of their supercell (60 atoms): 26 s on 4 vCPUs (Intel Xeon).", "icet and the learned potential PET-MAD, search for a special quasirandom structure, and its relaxation to start DFT from (60 atoms): 32 s on 4 vCPUs (Intel Xeon).", "Together these used 5.1 vCPU-hours.", "Of these, the runs added for a random alloy's supercell (methods run: r²SCAN, a learned potential) used 5.0 vCPU-hours.", "A calculation may also rest on runs that weren't added for it.", "Its runs, timed or not, include those on its pure end members."]}}